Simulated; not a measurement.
{"formula": "NaAg(NO3)2", "space_group": "C2/c", "property": "refractive index and optical absorption", "method": {"name": "r²SCAN by independent particles, moved to HSE06's gap, without excitons, local fields, phonons or spin–orbit coupling", "program": "dft", "known_error": "In our tests on 54 crystals with direct gaps over 1.2 eV, it missed the refractive index measured below the gap by 3% on average, while Abbe numbers were about a quarter too high, and absorption near the edge was often only half the measured."}, "notes": ["Local fields, which are strong in a molecule or a molecular ion, would lower the index most along its bonds, and can halve the birefringence.", "Coordinates of k are in the reciprocal axes of the conventional cell.", "The remaining notes are on the crystal's structure and ground state.", "r²SCAN puts Cu's and Ag's filled d levels too high, so such a compound's gap is typically 0.8 to 1.5 eV too narrow, and can close."], "values": {"refractive_index_at_long_wavelengths": 1.69, "electronic_permittivity": 2.87, "refractive_index_at_589_nm": 1.73, "refractive_index_at_589_nm_by_polarisation": {"at 27° from c": 1.47, "along b": 1.83, "at 41° from a": 1.86}, "birefringence_at_long_wavelengths": 0.353, "birefringence_at_589_nm": 0.385, "abbe_number": 28, "onset_of_direct_absorption_at_1_per_μm_eV": 4.34, "onset_above_band_gap_eV": 0.34, "onset_of_direct_absorption_at_10_per_μm_eV": 4.85, "direct_absorption_at_589_nm_per_μm": 0, "efficiency_of_an_ideal_solar_cell_0.5_μm_thick_by_direct_absorption_percent": 0.0}, "structure": {"cell": {"a": 8.449, "b": 10.009, "c": 6.179, "beta": 103.99}, "sites": [["Na", "4e", 0, 0.1359, 0.25], ["Ag", "4e", 0, 0.6148, 0.25], ["N", "8f", 0.2448, 0.1137, 0.7481], ["O", "8f", 0.1275, 0.1744, 0.6266], ["O", "8f", 0.1359, 0.3233, 0.1387], ["O", "8f", 0.2428, 0.0122, 0.2564]], "relaxed_in": "r²SCAN", "starting_structure": "a calculated one from the Alexandria database"}, "ground_state": {"method": "r²SCAN", "program": "dft", "energy_above_hull_meV_per_atom": 10, "magnetic_order": "none"}, "notes_on_the_results": {"notes": ["Every transition is moved up by 1.42 eV, which makes the least direct gap 4.01 eV, as in HSE06. That is also its band gap.", "The transition across r²SCAN's least direct gap, at the zone-boundary point k = (0, 1, 0), is forbidden or nearly so: its Kane energy 2|p|²/m is under 0.01 eV. The first transition at that point whose mean Kane energy is 1 eV or more lies 2.02 eV higher.", "Direct absorption that is under 1 per μm, but can still matter in a thick piece, begins at the least direct gap of 4.01 eV.", "Some polarisation reaches 1 per μm at 4.27 eV, and at 4.61 eV all of them do, a spread of 0.34 eV. The first polarisation lies at 52° from c and the last at 37° from a, 89° apart.", "Up to 11 eV, the mean ε₂, smoothed by 0.1 eV, has peaks of 2.0 at 5.2 eV, 1.9 at 5.9 eV, 3.0 at 6.9 eV and 3.1 at 7.8 eV.", "The onsets share the error of HSE06's gap. In our tests on crystals other than halides to which it gave 4 to 6 eV, HSE06 missed 14 measured band gaps by 0.4 eV on average, nearly always too narrow, and 28 edges of absorption by as much, either way."]}, "run_times": {"this_property": ["HSE06 single point with band energies (20 atoms, 48 k-points, bands at 5 k-points): 46 s on 16 vCPUs (Intel Xeon).", "r²SCAN single point with independent-particle optics (20 atoms, 75 k-points, 131 bands, k·p interpolation between the k-points): 1.9 min on 4 vCPUs (Intel Xeon).", "r²SCAN single point with independent-particle optics (20 atoms, 75 k-points, 1 k-point for the optics, 31 empty bands): 33 s on 4 vCPUs (Intel Xeon).", "Together these used 22 vCPU-minutes."]}}